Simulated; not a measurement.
{"formula": "Ba2Ti3Ru4O18", "space_group": "P2_1/c", "property": "Mössbauer parameters", "of": {"nucleus": "99Ru"}, "method": {"name": "r²SCAN", "program": "dft", "known_error": "In our tests its isomer shifts missed 11 measured ones by 0.06 mm/s on average, of a range of 1.9."}, "notes": ["The parameters are for atoms at rest. Velocities are for the γ ray of 89.4 keV. The coupling is eQVzz, for the excited level's tabulated quadrupole moment Q of +231 mb (Stone, IAEA, INDC(NDS)-0833, 2021). A site's number counts its element's sites in the structure's order.", "The hyperfine field rests on the calculated magnetic order, leaves out its orbital and dipolar parts, which can be as large, and isn't given as a value. In our tests on two oxides, with parallel spins, it was 0.9 and 2.9 times the measured one.", "The isomer shift is against Ru metal, from the density at the nucleus by a straight line that is fitted to the measured shifts of 11 sites. Four of those are complex ions, which we calculated in salts of our own choice. We haven't compared this nucleus's calculated couplings with measured ones.", "The gradients are those of the magnetic state, whose order, uneven filling of the orbitals or slight distortion can give a site a gradient or an asymmetry that the structure's symmetry forbids.", "The gradient at Ru depends on how its open d shell is filled, which spin–orbit coupling, left out here, can change. In our tests on four salts of Fe with nearly degenerate d orbitals, the splittings were mostly 1.6 to 3 times too large.", "The remaining notes are on the crystal's structure and ground state.", "r²SCAN can choose the wrong magnetic order, or give one to a crystal that really has none."], "caution": "The crystal's structure or ground state is in some doubt; see the notes after the results.", "values": {"sites": {"Ru1": {"isomer_shift_mm_per_s": 0.07, "quadrupole_coupling_mm_per_s": 0.37, "Vzz_1e21_V_per_m2": 4.8, "asymmetry": 0.63, "Vzz_axis": "towards a neighbouring O", "contact_hyperfine_field_T": null}, "Ru2": {"isomer_shift_mm_per_s": 0.03, "quadrupole_coupling_mm_per_s": 0.6, "Vzz_1e21_V_per_m2": 7.76, "asymmetry": 0.59, "Vzz_axis": "towards a neighbouring O", "contact_hyperfine_field_T": null}}, "mean_isomer_shift_mm_per_s": 0.05}, "structure": {"cell": {"a": 9.852, "b": 9.91, "c": 7.121, "beta": 110.77}, "sites": [["Ba", "4e", 0.1998, 0.0929, 0.6401], ["Ti", "2a", 0, 0, 0], ["Ti", "4e", 0.3807, 0.0126, 0.2705], ["Ru", "4e", 0.1121, 0.7494, 0.2319], ["Ru", "4e", 0.4883, 0.7427, 0.4915], ["O", "4e", 0.0224, 0.5887, 0.2643], ["O", "4e", 0.0699, 0.1636, 0.9206], ["O", "4e", 0.1064, 0.6733, 0.9725], ["O", "4e", 0.1932, 0.5701, 0.669], ["O", "4e", 0.3019, 0.6791, 0.3561], ["O", "4e", 0.3232, 0.1715, 0.3603], ["O", "4e", 0.4093, 0.0898, 0.0519], ["O", "4e", 0.4175, 0.5824, 0.0433], ["O", "4e", 0.4918, 0.6615, 0.7473]], "relaxed_in": "r²SCAN", "starting_structure": "a guess, made by putting other elements into another crystal's structure, and relaxing or resizing it with learned potentials"}, "ground_state": {"method": "r²SCAN", "program": "dft", "energy_above_hull_meV_per_atom": 0, "magnetic_order": "antiferromagnetic"}, "notes_on_the_results": {"notes": ["At Ru1 the calculation gives a contact hyperfine field of size 44.7 T.", "At Ru2 the calculation gives a contact hyperfine field of size 44.6 T.", "By Löwdin's projections, Ru1's d orbitals hold 5.98 electrons, and dxy + dx²−y² − (dxz + dyz)/2 − dz² is +0.02, with z along the axis of Vzz; Ru2's d orbitals hold 5.98 electrons, and dxy + dx²−y² − (dxz + dyz)/2 − dz² is +0.01, with z along the axis of Vzz. These counts move charge from anions to cations, so they compare only between sites with like neighbours, and to about 0.03 electron. A positive imbalance makes Vzz more positive, but uneven p orbitals, which aren't counted, often outweigh it.", "The remaining notes are on the crystal's structure and ground state.", "Without a U, the gap in r²SCAN of a compound with moments on an open d shell can be several times too narrow.", "The ground state leaves out spin–orbit coupling, which is strong on Ru, and can change or remove the moments, and with them the order and any gap."]}, "run_times": {"this_property": ["r²SCAN single point with electric field gradients (108 atoms, 36 k-points, spin-polarised): 6.5 min on 16 vCPUs (AMD EPYC).", "r²SCAN single point (108 atoms, 36 k-points, spin-polarised): 9.1 min on 16 vCPUs (AMD EPYC).", "Together these used 4.2 vCPU-hours."]}}